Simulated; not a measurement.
{"formula": "K2ZrI4Cl2", "space_group": "C2/m", "property": "orbital make-up of the electronic states", "method": {"name": "r²SCAN+rVV10, with Löwdin's projections of the states", "program": "our DFT code", "known_error": "In our tests on 61 crystals, our DFT code and VASP agreed within 0.05 eV on a centre and 1 point on a share nine times in ten, but another choice of orbitals often changes a share by 10 to 60% of itself, and typically moves a centre by 0.1 eV, or by 0.3 for an early metal's d and 0.7 for a metal's p."}, "notes": ["Our DFT code projects the states on free atoms' orbitals, made orthogonal by Löwdin's method, and our own script averages over energy, so counts and shares are approximate.", "A shell's centre is the mean energy of the middle 80% of its filled states, over all its element's atoms, and its marks are the means around their 10% and 90% points. Its count includes its share of the bonds, so a formally empty shell has one too.", "Energies are from the valence-band top, and states are counted down to −17 eV. A shell may have gaps between its marks, so its centre is a mean and needn't be a level. Weight in a distant band can pull a mark far out, and the centre too.", "The shares of the highest filled and the lowest empty state are means over any states that are degenerate with them. Those within 0.3 eV can differ, since a flatter band nearby can outweigh that state.", "The rest of the states lies in shells that aren't named, such as most elements' outer s, or in no orbital, as between the atoms. Most metals' empty p shells aren't projected on, so their neighbours' counts and shares take in part of that weight.", "These states are calculated without spin–orbit coupling, which would split I 5p.", "The remaining notes are on the crystal's structure and ground state.", "The gap of a halide in r²SCAN+rVV10 is typically 25 to 35% too narrow, by our tests."], "values": {"filled_shells": {"K 3p": {"electrons_per_atom": 6.0, "centre_eV": -13.14, "lower_mark_eV": -13.2, "upper_mark_eV": -13.1}, "Zr 4d": {"electrons_per_atom": 2.5, "centre_eV": null, "lower_mark_eV": null, "upper_mark_eV": -1.7}, "I 5p": {"electrons_per_atom": 5.4, "centre_eV": -1.46, "lower_mark_eV": -2.9, "upper_mark_eV": -0.5}, "Cl 3p": {"electrons_per_atom": 5.5, "centre_eV": -2.78, "lower_mark_eV": -3.9, "upper_mark_eV": -1.2}}, "shares_within_0.3_eV_of_the_valence_band_top_percent": {"I 5p": 98, "Cl 3p": 1, "the rest": 1}, "shares_within_0.3_eV_of_the_conduction_band_bottom_percent": {"Zr 4d": 80, "I 5p": 14, "the rest": 6}, "shares_of_the_highest_filled_state_percent": {"I 5p": 99}, "shares_of_the_lowest_empty_state_percent": {"Zr 4d": 85, "I 5p": 8, "the rest": 7}}, "structure": {"cell": {"a": 12.801, "b": 8.094, "c": 8.051, "beta": 129.01}, "sites": [["K", "4i", 0.2501, 0, 0.7927], ["Zr", "2a", 0, 0, 0], ["I", "8j", 0.0366, 0.2507, 0.2858], ["Cl", "4i", 0.2411, 0, 0.1828]], "relaxed_in": "r²SCAN+rVV10", "starting_structure": "a calculated one from the Alexandria database"}, "ground_state": {"method": "r²SCAN+rVV10", "program": "our DFT code", "energy_above_hull_meV_per_atom": 17, "magnetic_order": "none"}, "notes_on_the_results": {"notes": ["Part of Zr 4d lies far down, among the s bands, which pull its lower mark down to −9.4 eV, and can pull its centre too, which comes out at −3.07 eV, so neither is given as a value.", "The highest energy at which K 3p holds most of the states is −13.07 eV, and the next band begins 1.05 eV above that."]}, "run_times": {"this_property": ["Our DFT code, r²SCAN+rVV10 single point with density of states (9 atoms, 5×5×5 k-mesh, 10×10×10 k-mesh for the density of states): 46 s on 16 vCPUs (Intel Xeon)."]}}